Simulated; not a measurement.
{"formula": "LuAl3C3", "space_group": "P6_3/mmc", "property": "electric field gradients and quadrupole couplings", "method": {"name": "r²SCAN", "program": "dft", "known_error": "In our tests on 74 crystals, 83 quadrupole couplings of various elements lay typically 10% from the measured ones, and within 25% four times in five, though small ones can be far off."}, "notes": ["The gradients are for atoms at rest. Vzz is the tensor's principal value of largest size. A coupling is the size of eQVzz/h, for the isotope's tabulated quadrupole moment Q (Stone, IAEA, INDC(NDS)-0833, 2021). A site's number counts its element's sites in the structure's order.", "Spin–orbit coupling is left out, which can move the gradients at and beside Lu. In our tests it moved some heavy elements' by next to nothing, and Bi's in Bi₂Se₃ by over half."], "caution": "The crystal's structure or ground state is in some doubt; see the notes after the results.", "structure": {"cell": {"a": 3.388, "c": 17.041}, "sites": [["Lu", "2a", 0, 0, 0], ["Al", "2c", "1/3", "2/3", 0.25], ["Al", "4f", "1/3", "2/3", 0.6323], ["C", "2d", "1/3", "2/3", 0.75], ["C", "4f", "1/3", "2/3", 0.0906]], "relaxed_in": "r²SCAN", "starting_structure": "a calculated one from the Materials Project"}, "values": {"sites": {"Lu": {"Vzz_1e21_V_per_m2": -2.49, "asymmetry": 0.0, "isotope": "175Lu", "quadrupole_coupling_size_MHz": 210, "highest_NQR_line_MHz": 45.0}, "Al1": {"Vzz_1e21_V_per_m2": 6.96, "asymmetry": 0.0, "Vzz_axis": "along c", "isotope": "27Al", "quadrupole_coupling_size_MHz": 24.7, "highest_NQR_line_MHz": 7.4}, "Al2": {"Vzz_1e21_V_per_m2": -0.65, "asymmetry": 0.0, "Vzz_axis": "along c (towards a neighbouring C)", "isotope": "27Al", "quadrupole_coupling_size_MHz": 2.31, "highest_NQR_line_MHz": 0.694}, "C1": {"Vzz_1e21_V_per_m2": 0.82, "asymmetry": 0.0}, "C2": {"Vzz_1e21_V_per_m2": 0.118, "asymmetry": 0.0}}}, "ground_state": {"method": "r²SCAN", "program": "dft", "energy_above_hull_meV_per_atom": 0, "magnetic_order": "none"}, "notes_on_the_results": {"notes": ["By Löwdin's projections, Al1's p orbital along the axis of Vzz holds 0.43 electrons, and the two across it 0.52 each on average; Al2's p orbital along the axis of Vzz holds 0.56 electrons, and the two across it 0.53 each on average. These counts move charge from anions to cations, so they compare only between sites with like neighbours, and to about 0.03 electron. In our tests an imbalance of under 0.2 electron followed the gradient poorly.", "The remaining notes are on the crystal's structure and ground state.", "In r²SCAN, a gap as narrow as this crystal's is often half the real one, or less."]}, "run_times": {"this_property": ["r²SCAN single point with electric field gradients (14 atoms, 363 k-points): 11 s on 4 vCPUs (AMD EPYC).", "r²SCAN single point (14 atoms, 363 k-points): 9 s on 4 vCPUs (AMD EPYC).", "Together these used 80 vCPU-seconds."]}}